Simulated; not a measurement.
{"formula": "Sr14Sn3As12", "space_group": "R3", "property": "orbital make-up of the electronic states", "method": {"name": "r²SCAN+rVV10, with Löwdin's projections of the states", "program": "our DFT code", "known_error": "In our tests on 61 crystals, our DFT code and VASP agreed within 0.05 eV on a centre and 1 point on a share nine times in ten, but another choice of orbitals often changes a share by 10 to 60% of itself, and typically moves a centre by 0.1 eV, or by 0.3 for an early metal's d and 0.7 for a metal's p."}, "notes": ["Our DFT code projects the states on free atoms' orbitals, made orthogonal by Löwdin's method, and our own script averages over energy, so counts and shares are approximate.", "A shell's centre is the mean energy of the middle 80% of its filled states, over all its element's atoms, and its marks are the means around their 10% and 90% points. Its count includes its share of the bonds, so a formally empty shell has one too.", "Energies are from the valence-band top, and states are counted down to −17 eV. A shell may have gaps between its marks, so its centre is a mean and needn't be a level. Weight in a distant band can pull a mark far out, and the centre too.", "The shares of the highest filled and the lowest empty state are means over any states that are degenerate with them. Those within 0.3 eV can differ, since a flatter band nearby can outweigh that state.", "The rest of the states lies in shells that aren't named, such as most elements' outer s, or in no orbital, as between the atoms. Most metals' empty p shells aren't projected on, so their neighbours' counts and shares take in part of that weight.", "The empty d shell of Sr is projected on for the shares, and not for the counts.", "The d shell of Sr is wide enough to take in part of the neighbours' states, so its weight in the filled states can be too high.", "These states are calculated without spin–orbit coupling, which would split Sn 5p.", "The remaining notes are on the crystal's structure and ground state.", "The gap in r²SCAN+rVV10 is typically 20 to 30% too narrow, by our tests."], "values": {"filled_shells": {"Sn 5s": {"electrons_per_atom": 1.4, "centre_eV": -7.41, "lower_mark_eV": -11.0, "upper_mark_eV": -3.3}, "Sn 5p": {"electrons_per_atom": 2.5, "centre_eV": null, "lower_mark_eV": null, "upper_mark_eV": -1.1}, "As 4s": {"electrons_per_atom": 1.7, "centre_eV": -9.67, "lower_mark_eV": -10.6, "upper_mark_eV": -7.3}, "As 4p": {"electrons_per_atom": 4.7, "centre_eV": -1.44, "lower_mark_eV": -3.0, "upper_mark_eV": -0.5}}, "shares_within_0.3_eV_of_the_valence_band_top_percent": {"As 4p": 68, "Sr 4d": 18, "Sn 5p": 7, "Sn 5s": 5, "the rest": 3}, "shares_within_0.3_eV_of_the_conduction_band_bottom_percent": {"Sr 4d": 36, "As 4p": 29, "Sn 5s": 18, "Sn 5p": 6, "As 4s": 3, "the rest": 8}, "shares_of_the_highest_filled_state_percent": {"As 4p": 62, "Sr 4d": 18, "Sn 5p": 10, "Sn 5s": 6, "As 4s": 1, "the rest": 3}, "shares_of_the_lowest_empty_state_percent": {"Sr 4d": 38, "As 4p": 25, "Sn 5s": 18, "Sn 5p": 8, "As 4s": 2, "the rest": 9}}, "structure": {"cell": {"a": 13.058, "c": 17.267}, "sites": [["Sr", "3a", 0, 0, 0], ["Sr", "3a", 0, 0, 0.2139], ["Sr", "9b", 0.0423, 0.4435, 0.8244], ["Sr", "9b", 0.046, 0.5951, 0.5825], ["Sr", "9b", 0.0476, 0.5972, 0.0881], ["Sr", "9b", 0.0721, 0.4771, 0.3423], ["Sn", "3a", 0, 0, 0.4011], ["Sn", "3a", 0, 0, 0.5653], ["Sn", "3a", 0, 0, 0.792], ["As", "9b", 0.1605, 0.7094, 0.768], ["As", "9b", 0.1671, 0.4629, 0.0086], ["As", "9b", 0.1694, 0.7205, 0.2627], ["As", "9b", 0.1705, 0.4564, 0.5278]], "relaxed_in": "r²SCAN+rVV10", "starting_structure": "a calculated one from the Materials Project"}, "ground_state": {"method": "r²SCAN+rVV10", "program": "our DFT code", "energy_above_hull_meV_per_atom": 0, "magnetic_order": "none"}, "notes_on_the_results": {"notes": ["Part of Sn 5p lies far down, among the s bands, which pull its lower mark down to −9.9 eV, and can pull its centre too, which comes out at −3.61 eV, so neither is given as a value."]}, "run_times": {"this_property": ["Our DFT code, r²SCAN+rVV10 single point with density of states, 2 runs (29 atoms, 3×3×3 k-mesh, 6×6×6 k-mesh for the density of states): 2.6 to 2.9 min each on 16 vCPUs (AMD EPYC).", "Of these, the runs added for the analysis of the shells (methods run: r²SCAN+rVV10) used 41 vCPU-minutes.", "Of these, the runs added for the analysis of the band edges (methods run: r²SCAN+rVV10) used 46 vCPU-minutes.", "A calculation may also rest on runs that weren't added for it."]}}